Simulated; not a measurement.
{"formula": "BaPuO2N", "space_group": "P4/mmm", "property": "Bader charges", "method": {"name": "r²SCAN, with Bader's analysis of the density", "program": "our DFT code", "known_error": "In our tests on over 100 crystals, our DFT code's and VASP's mean charges of an element differed by 0.01 e in the median, and by about 0.3 e at most, in perchlorates, where our DFT code's match a calculation with all the electrons."}, "notes": ["A Bader charge is not an oxidation state: in a salt it's usually smaller, and in an alloy it also counts how the atoms share the space.", "Our own script averages the atoms' charges, and gives any maximum of the density on a bond between two like atoms of a non-metal or metalloid to those atoms.", "The values leave out spin–orbit coupling.", "The remaining notes are on the crystal's structure and ground state.", "A partly filled 5f shell has several states in r²SCAN, and a calculation can end in one that is up to 0.1 eV per atom above the lowest, with another gap and another ranking of the magnetic orders.", "r²SCAN puts the filled 5f levels of plutonium too high and the empty ones too low, so the real gap may be much wider than r²SCAN's, as it was by 1.5 to 2 eV in our tests of three dioxides.", "The ground state's two gaps alone don't show whether spin–orbit coupling has inverted the bands.", "With spin–orbit coupling a gap in r²SCAN is usually too narrow, unless the bands are inverted, so it needn't be nearer the real one than the gap without.", "r²SCAN can choose the wrong magnetic order, or give one to a crystal that really has none."], "caution": "The crystal's structure or ground state is in some doubt; see the notes after the results.", "values": {"mean_charges_e": {"Ba": 1.56, "Pu": 2.32, "O": -1.28, "N": -1.33}, "mean_basin_volumes_Å3": {"Ba": 23.9, "Pu": 14.8, "O": 14.1, "N": 14.8}}, "structure": {"cell": {"a": 4.426, "c": 4.173}, "sites": [["Ba", "1a", 0, 0, 0], ["Pu", "1d", 0.5, 0.5, 0.5], ["O", "2e", 0, 0.5, 0.5], ["N", "1c", 0.5, 0.5, 0]], "relaxed_in": "r²SCAN", "starting_structure": "a calculated one from the Alexandria database"}, "ground_state": {"method": "r²SCAN", "program": "our DFT code", "energy_above_hull_meV_per_atom": 51, "magnetic_order": "ferrimagnetic"}, "notes_on_the_results": {"notes": ["The remaining notes are on the crystal's structure and ground state.", "The ground state's moments on plutonium are the spins alone, without the orbital moments that spin–orbit coupling brings. The real moments on plutonium, and their order, may be quite different, or they may vanish.", "In its magnetic order, a distortion strains the crystal by up to 0.4% and shifts atoms by up to 0.06 Å, which is averaged out in the structure that is given."]}, "run_times": {"this_property": ["Our DFT code, r²SCAN single point with Bader charges (10 atoms, 216 k-points, spin-polarised): 2.1 min on 4 vCPUs (Intel Xeon)."]}}